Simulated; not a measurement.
{"formula": "Cd2GeSe4", "space_group": "I-4", "property": "relaxed structure and formation energy", "method": {"name": "r²SCAN+rVV10", "program": "dft"}, "notes": ["A learned potential took the relaxation's first steps, and DFT finished it. No distortion of lower symmetry was looked for, except any that an order of spins or orbitals brings, so the crystal may be unstable against one.", "The hull is built from a list of measured and predicted phases of these elements, in the same method. Most of those were relaxed by a learned potential and then loosely by DFT, which in a few left the potential's cell as it was.", "A label such as Cd1 counts that element's sites, in the structure's order.", "The formation energy is relative to hcp Cd, diamond Ge and trigonal Se.", "The gap in r²SCAN+rVV10 is typically 20 to 30% too narrow, by our tests."], "structure": {"cell": {"a": 5.717, "c": 11.315}, "sites": [["Cd", "2a", 0, 0, 0], ["Cd", "2c", 0, 0.5, 0.25], ["Ge", "2b", 0, 0, 0.5], ["Se", "8g", 0.1958, 0.2581, 0.6311]], "relaxed_in": "r²SCAN+rVV10", "before_relaxation": {"source": "a calculated one from the Open Quantum Materials Database", "space_group": "I-4", "cell": {"a": 5.805, "c": 11.595}, "sites": [["Cd", "2a", 0, 0, 0], ["Cd", "2c", 0, 0.5, 0.25], ["Ge", "2b", 0, 0, 0.5], ["Se", "8g", 0.1972, 0.2569, 0.63]]}}, "values": {"formation_energy_eV_per_atom": -0.551, "energy_above_hull_meV_per_atom": 0, "cohesive_energy_eV_per_atom": 3.06, "band_gap_eV": 1.42, "gap_is_direct": true, "least_direct_gap_eV": 1.42, "density_g_per_cm3": 5.51, "volume_Å3_per_atom": 26.42, "magnetic_order": "none", "dimensions_of_bonding": 3, "is_polar": false, "nearest_neighbours_Å": {"Ge–Se": 2.37, "Cd–Se": 2.65}, "neighbours": {"Cd1": "4 Se at 2.67 Å [CdSe₄ tetrahedron]", "Cd2": "4 Se at 2.65 Å [CdSe₄ tetrahedron, angles 105 to 119°]", "Ge": "4 Se at 2.37 Å [GeSe₄ tetrahedron, angles 103 to 113°]", "Se": "1 Ge at 2.37 Å and 2 Cd at 2.65 and 2.67 Å"}, "lowest_mixture_of_other_formulas": [{"formula": "Cd4GeSe6", "space_group": "Cc", "share_of_atoms": 0.786, "formation_energy_eV_per_atom": -0.614, "structure_is_from": "the Materials Project"}, {"formula": "GeSe2", "space_group": "I-42d", "share_of_atoms": 0.214, "formation_energy_eV_per_atom": -0.301, "structure_is_from": "the Materials Project"}], "energy_above_that_mixture_meV_per_atom": -4}, "notes_on_the_results": {"notes": ["Through its 4 Se, each Cd shares corners with 4 Cd (Cd–Se–Cd 98°) and 4 Ge. Through its 4 Se, Ge shares corners with 8 Cd.", "An estimate puts this formula's other structure higher. It rests on a stored DFT result in the DFT code's r²SCAN, shifted by a fit to the scale of the DFT code's r²SCAN+rVV10. Only the shift depends on a structure that a learned potential relaxed. The nearest is in space group I-42m, and is estimated to lie about 5 meV per atom higher.", "The relaxed crystal is itself among the listed phases, one built by analogy with a form of Hg₂GeSe₄.", "No moments survive from a start with parallel spins.", "The band gap is direct, at Γ."], "on_the_method": {"known_error": "On compounds with a large volume per atom in our tests, it missed measured formation enthalpies by 0.06 eV per atom and volumes by 1.7% on average. Its competing phases and elements may have used any of our builds. Put on one zero, their energies agreed within 0.13 meV per atom in nine of ten, but about one magnetic run in fifty ended in another state."}}, "run_times": {"relaxation_and_ground_state": ["The learned potential PET-MAD, first guess at the structure, which DFT may not use (7 atoms): 9 s on 4 vCPUs (AMD EPYC).", "r²SCAN+rVV10 single point, 2 runs (7 atoms): 8 s (200 k-points) and 17 s (4×4×4 k-mesh, spin-polarised) on 4 vCPUs.", "r²SCAN+rVV10 relaxation (7 atoms, 4×4×4 k-mesh, 6 steps): 18 s on 4 vCPUs (Intel Xeon).", "r²SCAN+rVV10 single point with band energies, 2 runs (7 atoms, 4×4×4 k-mesh): 10 s (bands at 62 k-points) and 13 s (bands at 18 k-points) on 4 vCPUs.", "Together these used 5.0 vCPU-minutes."]}}